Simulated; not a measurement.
{"formula": "Yb2WO6", "space_group": "P2/c", "property": "orbital make-up of the electronic states", "method": {"name": "r²SCAN, with Löwdin's projections of the states", "program": "our DFT code", "known_error": "In our tests on 61 crystals, our DFT code and VASP agreed within 0.05 eV on a centre and 1 point on a share nine times in ten, but another choice of orbitals often changes a share by 10 to 60% of itself, and typically moves a centre by 0.1 eV, or by 0.3 for an early metal's d and 0.7 for a metal's p."}, "notes": ["Our DFT code projects the states on free atoms' orbitals, made orthogonal by Löwdin's method, and our own script averages over energy, so counts and shares are approximate.", "A shell's centre is the mean energy of the middle 80% of its filled states, over all its element's atoms, and its marks are the means around their 10% and 90% points. Its count includes its share of the bonds, so a formally empty shell has one too.", "What a shell has below the lowest energy that is counted, as in the 2s bands of N, O and F, is left out, so its count can be short.", "Energies are from the valence-band top, and states are counted down to −12 eV. A shell may have gaps between its marks, so its centre is a mean and needn't be a level. Weight in a distant band can pull a mark far out, and the centre too.", "The shares of the highest filled and the lowest empty state are means over any states that are degenerate with them. Those within 0.3 eV can differ, since a flatter band nearby can outweigh that state.", "The rest of the states lies in shells that aren't named, such as most elements' outer s, or in no orbital, as between the atoms. Most metals' empty p shells aren't projected on, so their neighbours' counts and shares take in part of that weight.", "The d shell of Yb is wide enough to take in part of the neighbours' states, so its weight in the filled states can be too high.", "The remaining notes are on the crystal's structure and ground state.", "r²SCAN binds trivalent Yb too weakly, by about 0.6 eV for each Yb atom beyond its usual error, and divalent YbCl₂ by 0.4, in our tests against measurement. It also puts Yb's filled 4f levels too high, which narrows the gap of a compound of divalent Yb or closes it.", "The ground state's band edges weren't searched for again with spin–orbit coupling, so its gap with that may be too wide. The ground state's two gaps alone don't show whether spin–orbit coupling has inverted the bands.", "Beside the open 4f shell of trivalent Ce, Eu or Yb, the gap in r²SCAN usually opens at the 4f levels, and was 4 to 8 times too narrow in our tests on five oxides.", "With spin–orbit coupling a gap in r²SCAN is usually too narrow, unless the bands are inverted, so it needn't be nearer the real one than the gap without.", "r²SCAN can choose the wrong magnetic order, or give one to a crystal that really has none."], "caution": "The crystal's structure or ground state is in some doubt; see the notes after the results.", "structure": {"cell": {"a": 7.527, "b": 5.268, "c": 11.254, "beta": 104.85}, "sites": [["Yb", "2e", 0, 0.1819, 0.25], ["Yb", "2f", 0.5, 0.2371, 0.25], ["Yb", "4g", 0.3019, 0.309, 0.9218], ["W", "4g", 0.2185, 0.2486, 0.6113], ["O", "4g", 0.0144, 0.1408, 0.8903], ["O", "4g", 0.132, 0.3526, 0.4495], ["O", "4g", 0.2121, 0.4856, 0.2292], ["O", "4g", 0.2827, 0.0338, 0.7711], ["O", "4g", 0.3548, 0.0196, 0.07], ["O", "4g", 0.4377, 0.4686, 0.6026]], "relaxed_in": "r²SCAN", "starting_structure": "a calculated one from the Materials Project"}, "values": {"filled_shells": {"Yb 5d": {"electrons_per_atom": 1.1, "centre_eV": -3.59, "lower_mark_eV": -5.5, "upper_mark_eV": -1.4}, "Yb 4f": {"electrons_per_atom": 13.0, "centre_eV": -1.44, "lower_mark_eV": -2.5, "upper_mark_eV": -0.4}, "W 5d": {"electrons_per_atom": 3.0, "centre_eV": -4.91, "lower_mark_eV": -5.6, "upper_mark_eV": -2.9}, "O 2p": {"electrons_per_atom": 4.9, "centre_eV": -2.85, "lower_mark_eV": -5.2, "upper_mark_eV": -1.0}}, "shares_within_0.3_eV_of_the_valence_band_top_percent": {"Yb 4f": 81, "O 2p": 17, "Yb 5d": 1, "the rest": 1}, "shares_within_0.3_eV_of_the_conduction_band_bottom_percent": {"Yb 4f": 91, "O 2p": 7, "Yb 5d": 1, "W 5d": 1, "the rest": 1}, "shares_of_the_highest_filled_state_percent": {"Yb 4f": 62, "O 2p": 36, "the rest": 1}, "shares_of_the_lowest_empty_state_percent": {"Yb 4f": 93, "O 2p": 5, "W 5d": 1, "the rest": 1}, "other_spins_edge_below_the_valence_band_top_eV": 0.48, "other_spins_edge_above_the_conduction_band_bottom_eV": 2.47, "top_and_bottom_have_opposite_spins": false}, "ground_state": {"method": "r²SCAN", "program": "our DFT code", "energy_above_hull_meV_per_atom": 0, "magnetic_order": "ferromagnetic", "kind_of_order_is_decided_in_this_method": false}, "notes_on_the_results": {"notes": ["These states are calculated without spin–orbit coupling, which would split W 5d and Yb 4f, and could mix or swap the make-up of the band edges.", "The remaining notes are on the crystal's structure and ground state.", "Learned potentials relaxed some other structures of this formula and put them higher, and DFT didn't calculate them, so one may still be lower.", "The magnetic order is undecided, since the lowest states are too close to rank with confidence.", "The gap depends on the order: in r²SCAN and on the same k-points, another state, with opposed spins and no net moment, has a gap that is 0.06 eV wider."]}, "run_times": {"this_property": ["Our DFT code, r²SCAN single point with density of states (36 atoms, 72 k-points, 440-point k-mesh for the density of states, spin-polarised): 7.1 min on 16 vCPUs (AMD EPYC)."]}}